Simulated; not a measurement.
{"formula": "SrBi2Ta2O9", "space_group": "Aea2", "property": "spontaneous polarisation and its reversal", "method": {"name": "r²SCAN, by the Berry phase along a path from a relaxed non-polar structure, at 0 K", "program": "The DFT code, with our own scripts for that structure, the path, the branch and the barrier", "known_error": "In our tests on 22 ferroelectric phases, the polarisation at 0 K was typically 28% from the one measured at finite temperature and usually too high, by half or more in all five with barriers under 5 meV per atom. At worst it was 6.6 times the measured one in SrBi₂Ta₂O₉ and 3.5 times in Sn₂P₂S₆, or 1.9 and 2.3 times other published values, which we took up only after seeing those misses. No measurement tests the barrier or the field."}, "notes": ["The polarisation is the change from the reference, a non-polar structure halfway to the reversed crystal, on the one branch that the Berry phase follows over 7 points of a path from there to the crystal, which are interpolated and not relaxed. It is the charge that this route carries, and one that moves other atoms, or turns whole molecules, can give another size or the opposite sign.", "The reference was relaxed with its symmetry held, and is given with its own axes, origin and order of sites.", "The shifts of the crystal's sites run from the reference to the crystal, and are measured from the mean of the O atoms.", "The reference is the top of the path. Another route could be easier.", "The ideal field comes from the path's steepest slope of the energy against the polarisation, with the whole crystal turning over at once. Real crystals switch at far lower fields, by moving the walls between domains, if they don't break down first.", "Where a cation has a lone pair, as Pb, Bi and Sn can, r²SCAN can greatly overstate the polar distortion, as it did in PbTiO₃ and Sn₂P₂S₆.", "The values leave out spin–orbit coupling."], "values": {"spontaneous_polarisation_μC_per_cm2": 48.0, "switching_barrier_upper_bound_meV_per_atom": 7.6, "polar_well_depth_upper_bound_meV_per_atom": 7.6, "ideal_switching_field_upper_bound_MV_per_cm": 4.2, "its_components_along_the_axes_μC_per_cm2": {"c": 48.0}, "quanta_between_branches_μC_per_cm2": {"c": 22.9}, "shifts_along_the_polarisation_Å": {"Sr": -0.01, "Bi": 0.6, "Ta": 0.0, "O1": -0.08, "O2": -0.13, "O3": -0.12, "O4": 0.0, "O5": 0.29}, "reference_band_gap_eV": 2.69, "reference_energy_above_the_crystal_meV_per_atom": 7.6, "reference_structure": {"space_group": "Cmce", "cell": {"a": 5.551, "b": 24.862, "c": 5.54}, "sites": [["Sr", "4a", 0, 0, 0], ["Bi", "8f", 0, 0.2002, 0.041], ["Ta", "8f", 0, 0.0848, 0.4958], ["O", "4b", 0.5, 0, 0], ["O", "8e", 0.25, 0.0724, 0.25], ["O", "8e", 0.25, 0.2511, 0.25], ["O", "8e", 0.25, 0.4196, 0.25], ["O", "8f", 0, 0.1595, 0.4388]]}}, "measured": ["Measured on SrBi2Ta2O9 (Cmc21): spontaneous polarisation 5.8 μC/cm² (ceramic, 298 K).", "Measured on SrBi2Ta2O9 (Cmc21): spontaneous polarisation 19 μC/cm²."], "structure": {"cell": {"a": 5.554, "b": 25.159, "c": 5.585}, "sites": [["Sr", "4a", 0, 0, 0], ["Bi", "8b", 0.0064, 0.2003, 0.1081], ["Ta", "8b", 0.0004, 0.0833, 0.5016], ["O", "4a", 0, 0, 0.4866], ["O", "8b", 0.0113, 0.158, 0.477], ["O", "8b", 0.2385, 0.424, 0.7305], ["O", "8b", 0.2406, 0.0744, 0.7507], ["O", "8b", 0.2455, 0.2501, 0.8035]], "relaxed_in": "r²SCAN", "starting_structure": "a calculated one from the Alexandria database"}, "ground_state": {"method": "r²SCAN", "program": "dft", "energy_above_hull_meV_per_atom": 5, "magnetic_order": "none"}, "notes_on_the_results": {"notes": ["The path has a gap at every point that was calculated.", "Another reference, in space group Ccce, lies 12.4 meV per atom above the crystal. Its unrelaxed path's barrier is 12.4 meV per atom. It gives the same polarisation.", "The remaining notes are on the crystal's structure and ground state.", "The crystal lies 5 meV per atom above another structure of this formula, a measured one (COD 1525918) in space group Cmc2_1.", "Without spin–orbit coupling, a wide gap in r²SCAN of an oxide of Bi is typically within about 10% of the measured edge of absorption."]}, "run_times": {"this_property": ["r²SCAN relaxation, 3 runs (28 atoms): from 11 s (100 k-points, 2 steps) to 19 s (32 k-points, 11 steps) on 16 vCPUs (AMD EPYC), summing to 43 s.", "r²SCAN single point (28 atoms, 100 k-points): 15 s on 16 vCPUs (AMD EPYC).", "r²SCAN single point with band energies, 3 runs (28 atoms): from 7 s (36 k-points, bands at 15 k-points) to 12 s (32 k-points, bands at 45 k-points) on 16 vCPUs (AMD EPYC), summing to 30 s.", "r²SCAN single point with band energies (28 atoms, 32 k-points, bands at 4 k-points): 17 s on 4 vCPUs (AMD EPYC).", "r²SCAN single point with Berry-phase polarisation, 13 runs (28 atoms, 5×5×5 k-mesh): 47 to 65 s each on 16 vCPUs (AMD EPYC), summing to 13 min.", "Together these used 3.8 vCPU-hours."]}}